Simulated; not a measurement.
{"formula": "FeGa2SnO6", "space_group": "P1", "property": "band gap and magnetic moments under pressure", "method": {"name": "r²SCAN+U (U = 2.5 eV on Fe), from cells of slightly less and more volume with the shape and atoms relaxed, at 0 K", "program": "dft", "known_error": "In our tests of r²SCAN on nine mostly stiff crystals without moments, the gap's dE/d ln V was on average 1.0 eV from the measured one and its dE/dP 7 meV per GPa, though a soft crystal's error per GPa can be many times that, and those tests say nothing of a magnet's slopes."}, "notes": ["The slopes leave out spin–orbit coupling, which can change them.", "The remaining notes are on the crystal's structure and ground state.", "In our tests on oxides, the gap in r²SCAN with a U missed measured ones by 0.5 eV on average, and was about as often too wide as too narrow.", "r²SCAN+U can choose the wrong magnetic order, or give one to a crystal that really has none."], "caution": "The crystal's structure or ground state is in some doubt; see the notes after the results.", "structure": {"cell": {"a": 5.134, "b": 5.171, "c": 5.454, "alpha": 117.47, "beta": 90.78, "gamma": 119.6}, "sites": [["Fe", "1a", 0, 0, 0], ["Ga", "1a", 0.2194, 0.4337, 0.6461], ["Ga", "1a", 0.7201, 0.4366, 0.1453], ["Sn", "1a", 0.5096, 0.0122, 0.5159], ["O", "1a", 0.1001, 0.5277, 0.3406], ["O", "1a", 0.3372, 0.2508, 0.8301], ["O", "1a", 0.4271, 0.24, 0.3302], ["O", "1a", 0.5888, 0.9072, 0.8305], ["O", "1a", 0.8188, 0.9097, 0.3389], ["O", "1a", 0.9246, 0.4998, 0.8301]], "relaxed_in": "r²SCAN+U (U = 2.5 eV on Fe)", "starting_structure": "a calculated one from the Alexandria database"}, "values": {"gap_slope_with_pressure_meV_per_GPa": 20.7, "gap_slope_with_log_volume_eV": -3.92, "least_direct_gap_slope_with_log_volume_eV": -3.99, "log_moment_slope_with_log_volume": 0.0, "hydrostatic_bulk_modulus_GPa": 189}, "ground_state": {"method": "r²SCAN+U", "program": "dft", "energy_above_hull_meV_per_atom": 63, "band_gap_eV": 0.67, "band_gap_with_spin_orbit_eV": 0.67, "magnetic_order": "ferromagnetic", "kind_of_order_is_decided_in_this_method": false}, "notes_on_the_results": {"notes": ["With 2% less and more volume (steps of 0.02 in ln V), and the shape and atoms relaxed, in the same magnetic order, the pressure changes by +3.98 and −3.59 GPa, which is a bulk modulus of 189 GPa. Each 1% of volume changes a by 0.24%, b by 0.28% and c by 0.37%, and the angles too.", "The r²SCAN+U gap changes by +80 meV when squeezed and by −77 meV when stretched, so dE/d ln V is −3.92 eV and dE/dP is 20.7 meV per GPa.", "The least direct gap changes by +82 meV when squeezed and by −78 meV when stretched, so its dE/d ln V is −3.99 eV and its dE/dP is 21.1 meV per GPa.", "The integral of the spin density's size, which is 0.40 μB per atom, changes by 0.00% when squeezed and by 0.00% when stretched, so d ln m/d ln V is 0.00. The net moment doesn't change.", "The remaining notes are on the crystal's structure and ground state.", "The magnetic order is undecided, since the lowest states are too close to rank with confidence.", "The gap depends on the order: in r²SCAN+U and on the same k-points, another state, with opposed spins and no net moment, has a gap that is 0.07 eV wider."]}, "run_times": {"this_property": ["r²SCAN+U relaxation in a fixed cell, 9 runs (10 atoms, 392 k-points, spin-polarised): from 45 s (1 step) to 2.2 min (6 steps) on 16 vCPUs (AMD EPYC), summing to 16 min.", "r²SCAN+U single point with band energies, 3 runs (10 atoms, 392 k-points, bands at 157 k-points, spin-polarised): 28 to 44 s each on 16 vCPUs (AMD EPYC), summing to 1.7 min.", "Together these used 4.6 vCPU-hours."]}}